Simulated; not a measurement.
{"formula": "BiGaCrO6", "space_group": "P4_2nm", "property": "band gap and magnetic moments under pressure", "method": {"name": "r²SCAN, from cells of slightly less and more volume with the shape and atoms relaxed, at 0 K", "program": "dft", "known_error": "In our tests of r²SCAN on nine mostly stiff crystals without moments, the gap's dE/d ln V was on average 1.0 eV from the measured one and its dE/dP 7 meV per GPa, though a soft crystal's error per GPa can be many times that, and those tests say nothing of a magnet's slopes."}, "notes": ["The slopes leave out spin–orbit coupling, which can change them.", "The remaining notes are on the crystal's structure and ground state.", "r²SCAN can choose the wrong magnetic order, or give one to a crystal that really has none."], "caution": "Some of these results are doubtful; see the notes after them.", "structure": {"cell": {"a": 4.605, "c": 9.289}, "sites": [["Bi", "2a", 0, 0, 0], ["Ga", "2a", 0, 0, 0.3336], ["Cr", "2a", 0, 0, 0.668], ["O", "4c", 0.1806, 0.1806, 0.5037], ["O", "4c", 0.1982, 0.1982, 0.8202], ["O", "4c", 0.209, 0.209, 0.1752]], "relaxed_in": "r²SCAN", "starting_structure": "a calculated one from the Alexandria database"}, "values": {"gap_slope_with_pressure_meV_per_GPa": 3.1, "gap_slope_with_log_volume_eV": -0.62, "least_direct_gap_slope_with_log_volume_eV": -0.92, "log_moment_slope_with_log_volume": 0.4, "hydrostatic_bulk_modulus_GPa": 202}, "ground_state": {"method": "r²SCAN", "program": "dft", "energy_above_hull_meV_per_atom": 157, "band_gap_eV": 0.64, "band_gap_with_spin_orbit_eV": 0.64, "magnetic_order": "antiferromagnetic"}, "notes_on_the_results": {"notes": ["With 2% less and more volume (steps of 0.02 in ln V), and the shape and atoms relaxed, in the same magnetic order, the pressure changes by +4.26 and −3.84 GPa, which is a bulk modulus of 202 GPa. Each 1% of volume changes a by 0.40% and c by 0.20%.", "The r²SCAN gap changes by +12 meV when squeezed and by −13 meV when stretched, so dE/d ln V is −0.62 eV and dE/dP is 3.1 meV per GPa.", "The least direct gap changes by +17 meV when squeezed and by −19 meV when stretched, so its dE/d ln V is −0.92 eV and its dE/dP is 4.5 meV per GPa.", "The integral of the spin density's size, which is 0.26 μB per atom, changes by −0.80% when squeezed and by +0.81% when stretched, so d ln m/d ln V is 0.40.", "A slope of under 1 eV in the volume is within the method's error, so even its sign is unsure.", "The remaining notes are on the crystal's structure and ground state.", "The ground state's band edges weren't searched for again with spin–orbit coupling, so its gap with that may be too wide.", "Without a U, the gap in r²SCAN of a compound with moments on an open d shell can be several times too narrow."]}, "run_times": {"this_property": ["r²SCAN relaxation in a fixed cell, 5 runs (36 atoms, 100 k-points, spin-polarised): from 44 s (3 steps) to 1.7 min (5 steps) on 16 vCPUs, summing to 6.3 min.", "r²SCAN single point with band energies, 3 runs (36 atoms, 100 k-points, bands at 32 k-points, spin-polarised): 37 to 43 s each on 16 vCPUs (AMD EPYC), summing to 2.0 min.", "Together these used 2.2 vCPU-hours."]}}